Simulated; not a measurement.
{"formula": "CdS", "space_group": "P6_3mc", "property": "point defect", "of": {"defect": "O on S's site", "site": ["S", "2a", 0, 0, 0.1252]}, "method": {"name": "HSE06 supercell at one k-point, with the atoms held where r²SCAN+rVV10 left them after a search in PBEsol, and corrected for its size", "program": "VASP 6.6.1, with our DFT code for the band gap and the permittivities, and pydefect 0.10.1 for the correction"}, "notes": ["Charges from +2 to −2 were calculated, in a supercell of 84 atoms whose images lie 11.0 Å apart. There, at one mean-value k-point, away from Γ, VASP relaxed 19 defect structures with PBEsol, and then, with r²SCAN+rVV10, the best at each charge that the defect held. A relaxation stops, often at its first step in the second functional, once it is predicted to gain under 4 meV more in the first or 8 meV in the second, and that gain is counted. One that runs out of steps may have up to 50 meV left. The size correction (after Kumagai and Oba) uses a static permittivity of 8.8 to 8.9 by axis. Of three sites it is on the one that is lowest at a charge of 0, by 0.02 and 0.02 eV in PBEsol. Its other charges were started only there, and on another site its levels may differ.", "VASP then ran HSE06 on one of the defect's structures and on the perfect cell, with the atoms held. Those are the states that were stable in r²SCAN or might become so, and the hybrid hasn't tested any other charge. The valence-band top is the perfect cell's highest level, moved by r²SCAN's step from its k-point to the true top, and the gap of 2.2 eV is HSE06's by our DFT code.", "An electron that might trap itself beside it wasn't sought. Only the nearest neighbours are listed, so longer bonds may be left out.", "The remaining notes are on the crystal's structure and ground state.", "A crystal with this formula and space group has been made, but this one began from another, predicted structure, and needn't have the same arrangement of atoms.", "The gap in r²SCAN+rVV10 is typically 20 to 30% too narrow, by our tests."], "values": {"host_band_gap_eV": 2.17, "stable_charges": [0], "transition_levels": []}, "structure": {"cell": {"a": 4.139, "c": 20.245}, "sites": [["Cd", "2a", 0, 0, 0], ["Cd", "2b", "1/3", "2/3", 0.1665], ["Cd", "2b", "1/3", "2/3", 0.8332], ["S", "2a", 0, 0, 0.1252], ["S", "2b", "1/3", "2/3", 0.2917], ["S", "2b", "1/3", "2/3", 0.9584]], "relaxed_in": "r²SCAN+rVV10", "starting_structure": "a calculated one from the Alexandria database"}, "ground_state": {"method": "r²SCAN+rVV10", "program": "our DFT code", "energy_above_hull_meV_per_atom": 0, "magnetic_order": "none"}, "notes_on_the_results": {"notes": ["The defect is neutral at every Fermi level, with no level found in the gap. No positive state was found to be stable in the gap. No negative state was found to be stable in the gap.", "Counting from the valence-band top, the study from r²SCAN+rVV10's energies, in the same gap, has no level in the gap.", "At a charge of 0, it has 4 Cd at 2.26 Å, where S had 4 Cd at 2.53 Å."], "on_the_method": {"known_error": "This sort of defect wasn't checked systematically, but donors' levels deeper than 0.1 eV were 0.3 eV from measured ones on average, and anion vacancies' 0.5 eV."}}, "run_times": {"this_property": ["Our DFT code, r²SCAN single point, 2 runs (12 atoms): 14 s (72 k-points) and 17 s (162 k-points) on 4 vCPUs (Intel Xeon).", "Our DFT code, r²SCAN single point with band energies, 2 runs (12 atoms, 72 k-points): 14 s (bands at 3 k-points) and 25 s (bands at 32 k-points) on 4 vCPUs (Intel Xeon).", "Our DFT code, HSE06 single point (12 atoms, 72 k-points): 48 s on 16 vCPUs (AMD EPYC).", "Our DFT code, r²SCAN single point with band energies (12 atoms, 98 k-points, bands at 4 k-points): 17 s on 4 vCPUs (AMD EPYC).", "Our DFT code, r²SCAN DFPT Γ-point phonons, permittivity and Born charges with their ground state (12 atoms, 98 k-points, 200-point k-mesh for the density and further k-points of its own for the field's response): 59 s on 16 vCPUs (AMD EPYC).", "pydefect, finite-size charge corrections, 16 runs: 2 to 3 s each on 4 vCPUs (AMD EPYC), summing to 34 s.", "Its runs, timed or not, include those on the perfect crystal, and the semilocal search for the defect's structures."]}}